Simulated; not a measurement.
{"formula": "Ti3Ge", "space_group": "Pmmn", "property": "a calculation that gave no result", "of": {"calculation": "magnetocrystalline anisotropy", "settings": {"functional": "r2SCAN", "self-consistent": false}}, "method": {"name": "magnetocrystalline anisotropy, for the crystal as relaxed in r²SCAN", "program": "dft"}, "caution": "The crystal's structure or ground state is in some doubt; see the notes after the results.", "structure": {"origin_choice": 2, "cell": {"a": 4.533, "b": 5.447, "c": 5.18}, "sites": [["Ti", "2a", 0.25, 0.25, 0.1212], ["Ti", "4e", 0.25, 0.0017, 0.6471], ["Ge", "2b", 0.25, 0.75, 0.1692]], "relaxed_in": "r²SCAN", "starting_structure": "a calculated one from the Open Quantum Materials Database"}, "ground_state": {"method": "r²SCAN", "program": "dft", "energy_above_hull_meV_per_atom": 66, "magnetic_order": "antiferromagnetic", "kind_of_order_is_decided_in_this_method": false}, "notes_on_the_results": {"notes": ["The anisotropy is not settled, since the spins' response to spin–orbit coupling could not be solved.", "The remaining notes are on the crystal's structure and ground state.", "Another structure of this formula, one built by analogy in space group P4_2/n, lies 60 meV per atom below the crystal.", "Another structure of this formula, one from the Materials Project in space group I-4, lies 50 meV per atom below the crystal.", "The magnetic order is undecided, since the lowest states are too close to rank with confidence. Only some starts reach its moments, and DFT often gives such a metal moments that the real one lacks, so this one's may not be real."]}, "run_times": {"this_calculation": ["r²SCAN single point with force-theorem magnetic anisotropy, stopped by an error (8 atoms, 336 k-points, spin-polarised): 50 s on 16 vCPUs (AMD EPYC)."]}}